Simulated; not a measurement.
{"formula": "Sc4BiSbN", "space_group": "Cmcm", "property": "relaxed structure and formation energy", "method": {"name": "r²SCAN", "program": "our DFT code", "known_error": "On compounds other than oxides and halides in our tests, it missed measured formation enthalpies by 0.06 eV per atom and volumes by 1.6% on average. Its competing phases and elements may have used any of our builds. Put on one zero, their energies agreed within 0.13 meV per atom in nine of ten, but about one magnetic run in fifty ended in another state."}, "notes": ["A learned potential took the relaxation's first steps, and DFT finished it. No distortion of lower symmetry was looked for, except any that an order of spins or orbitals brings, so the crystal may be unstable against one.", "The values with spin–orbit coupling rest on a further run, with no atom moved and the spins started along c. All the others leave it out. In our tests on six compounds, our DFT code and VASP differed by 0.01 eV per atom on average in the coupling's effect on the formation energy.", "The hull is built from a list of measured and predicted phases of these elements, in the same method. Most of those were relaxed by a learned potential and then loosely by DFT, which in a few left the potential's cell as it was.", "In our tests the cohesive energies of 22 transition metals missed by 0.4 eV per atom on average, and a compound carries its elements' errors in proportion.", "Without spin–orbit coupling, which lowers free atoms of Tl, Pb, Bi and Po, the cohesive energy is too high.", "The states at the Fermi level are averaged over about 0.1 eV.", "A label such as Sc1 counts that element's sites, in the structure's order.", "Our list of phases has no other structure of this formula, so none was compared."], "caution": "Some of these results are doubtful; see the notes after them.", "values": {"formation_energy_eV_per_atom": -1.187, "energy_above_hull_meV_per_atom": 64, "cohesive_energy_eV_per_atom": 4.86, "band_gap_eV": 0.0, "states_at_fermi_level_per_eV_per_atom": 0.68, "unenhanced_sommerfeld_coefficient_mJ_per_K2_per_mol_of_atoms": 1.6, "density_g_per_cm3": 6.05, "volume_Å3_per_atom": 20.57, "magnetic_order": "ferromagnetic", "kind_of_order_is_decided_in_this_method": false, "net_moment_μB_per_formula_unit": 1.55, "formation_energy_with_spin_orbit_eV_per_atom": -1.173, "band_gap_with_spin_orbit_eV": 0.0, "dimensions_of_bonding": 3, "is_polar": false, "nearest_neighbours_Å": {"Sc–N": 2.18, "Sc–Sb": 3.0, "Sc–Bi": 3.01}, "neighbours": {"Sc1": "1 N at 2.35 Å, 3 Sb (1 at 3.00 and 2 at 3.09 Å), 2 Bi at 3.09 Å and 4 Sc at 3.21 Å", "Sc2": "1 N at 2.31 Å, 3 Bi (1 at 3.01 and 2 at 3.09 Å), 2 Sb at 3.09 Å and 4 Sc at 3.17 Å", "Sc3": "2 N at 2.18 Å (180° apart), 2 Sb at 3.09 Å, 8 Sc (4 at 3.09, 2 at 3.17 and 2 at 3.21 Å) and 2 Bi at 3.13 Å", "Bi": "9 Sc (1 at 3.01, 4 at 3.09 and 4 at 3.13 Å)", "Sb": "9 Sc (1 at 3.00 and 8 at 3.09 Å)", "N": "6 Sc (4 at 2.18, 1 at 2.31 and 1 at 2.35 Å) [NSc₆ octahedron]"}, "lowest_mixture_of_other_formulas": [{"formula": "Sc2Sb", "space_group": "P4/nmm", "share_of_atoms": 0.429, "formation_energy_eV_per_atom": -0.899, "structure_is_from": "the Materials Project"}, {"formula": "ScBi", "space_group": "P6_3/mmc", "share_of_atoms": 0.286, "formation_energy_eV_per_atom": -0.85, "structure_is_from": "our own calculations"}, {"formula": "ScN", "space_group": "Fm-3m", "share_of_atoms": 0.286, "formation_energy_eV_per_atom": -2.18, "structure_is_from": "the Materials Project"}], "energy_above_that_mixture_meV_per_atom": 64}, "structure": {"cell": {"a": 6.178, "b": 15.087, "c": 6.179}, "sites": [["Sc", "4c", 0, 0.0938, 0.25], ["Sc", "4c", 0, 0.4021, 0.25], ["Sc", "8d", 0.25, 0.25, 0], ["Bi", "4c", 0, 0.6013, 0.25], ["Sb", "4c", 0, 0.8947, 0.25], ["N", "4c", 0, 0.2493, 0.25]], "relaxed_in": "r²SCAN", "before_relaxation": {"source": "a calculated one from the Alexandria database", "space_group": "Cmcm", "cell": {"a": 6.218, "b": 15.1, "c": 6.222}, "sites": [["Sc", "4c", 0, 0.0956, 0.25], ["Sc", "4c", 0, 0.4003, 0.25], ["Sc", "8d", 0.25, 0.25, 0], ["Bi", "4c", 0, 0.6006, 0.25], ["Sb", "4c", 0, 0.8948, 0.25], ["N", "4c", 0, 0.2489, 0.25]]}}, "notes_on_the_results": {"notes": ["The formation energy is relative to hcp Sc (ferromagnetic in r²SCAN, unlike the real metal; the moments lower that metal by about 40 meV per Sc atom), rhombohedral Bi, rhombohedral Sb and N₂ molecules.", "The magnetic order is undecided, since the lowest states are too close to rank with confidence. DFT often gives a metal weak moments that the real one lacks, so this one's may not be real.", "Its states at the Fermi level have no value with spin–orbit coupling, since the ground state and the further runs with it and without it don't all have the same net moment, which may or may not be the coupling's doing."]}, "run_times": {"relaxation_and_ground_state": ["The learned potential PET-MAD, first guess at the structure, which DFT may not use (14 atoms): 11 s on 4 vCPUs (Intel Xeon).", "Our DFT code, r²SCAN single point, 2 runs (14 atoms): 12 s (120 k-points, light settings) and 15 s (36 k-points, spin-polarised) on 4 vCPUs (AMD EPYC).", "Our DFT code, r²SCAN single point, 24 runs (spin-polarised): from 8 s (14 atoms, 120 k-points, light settings) to 1.7 min (28 atoms, 72 k-points, light settings) on 16 vCPUs, summing to 16 min.", "Our DFT code, r²SCAN relaxation, 2 runs (spin-polarised, 5 steps): 26 s (14 atoms, 144 k-points) and 43 s (28 atoms, 72 k-points) on 16 vCPUs (AMD EPYC).", "Our DFT code, r²SCAN single point with band energies (14 atoms, 320 k-points, bands at 166 k-points, spin-polarised): 44 s on 16 vCPUs (AMD EPYC).", "Our DFT code, r²SCAN single point with density of states (14 atoms, 72 k-points, 576-point k-mesh for the density of states, spin-polarised): 25 s on 16 vCPUs (AMD EPYC).", "Our DFT code, r²SCAN+SOC single point with density of states (14 atoms, 72 k-points, 576-point k-mesh for the density of states): 57 s on 16 vCPUs (AMD EPYC).", "Together these used 5.2 vCPU-hours."]}}